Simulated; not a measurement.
{"material": "amorphous SiO₂/largely crystalline HfO₂ with an oxide layer of 50% Gd and 50% Zr", "family": "dipole layers between amorphous silica and largely crystalline hafnia", "design": {"dopant": "Gd", "codopant": "Zr", "share": 50}, "added_cations_1e14_per_cm2": {"Gd": 3.63, "Zr": 3.63}, "method": "Learned potentials made this structure. NEP89 quenched the two films, and PET-MAD relaxed them, and then, with every mass set to 25 u, melted the middle of the stack at 5000 K, held it at 3200 K for 4.5 ps, cooled it to 1400 K in 9 ps and then to 100 K, and relaxed it. r²SCAN in VASP at 420 eV (PAW, Γ point, dipole correction) then relaxed it for up to 12 steps, towards 0.12 eV/Å. Atoms tagged 0 stayed where the potentials put them, and those tagged 2 moved as one body. A threshold shift is the vacuum step of a blank, which is the same stack with a layer of HfO₂, less this stack's. The learned potential is poor for open 4f shells, so it melted Y in place of Gd, and only the DFT relaxation tells the two apart. There Gd is trivalent, with its 4f electrons held in the core, so their levels are left out of the gap. Our DFT code has no PAW file of Eu, Gd or Yb with 4f in the core, so VASP calculated these cells. The undoped ones are our DFT code's.", "check_against_measurements": "This method missed its check: for six elements, differences between mean shifts were 0.32 V off, where 0.25 was allowed and predicting no change gives 0.44. That supports a large change's direction, and not its size. The other quantities are unchecked. Measured with Gd alone, in other stacks: about −0.35 V from a cap of unknown dose, though +0.11 V without the gate's silicon overlayer (Caraveo-Frescas et al., Applied Physics Letters, 2012). No measured shift was compared for Zr.", "limits": "There is no silicon channel, gate metal or fixed charge, and the layer was put at the interface by hand. The potentials have no explicit long-range electrostatics. PET-MAD's energies favour large dipoles more than r²SCAN's do, so it probably exaggerates differences between layers. The slab's free faces can set its gap. The melt's height is fixed by an assumed volume for each oxide, which the added thickness mostly repeats.", "note": "This is one small glass. Its step scatters from glass to glass by 0.6 to 1.2 V, depending on the layer, so only the mean of many is a prediction. A state's shares are of its weight inside VASP's PAW spheres, and another division would give other shares.", "zero_of_the_shifts": "The blank only adds HfO₂ to HfO₂, which should shift nothing, yet its vacuum step lies 0.26 ± 0.05 V from that of the stack with no layer, for an unknown cause. So the zero of these shifts is unsure by about that much, and those from the blank were mostly more negative than the measured ones. This layer's mean shift is negative from the blank and positive from the stack with no layer, so the calculation doesn't show which way it moves a threshold.", "threshold_shift_of_all_cells_V": {"mean": -0.202, "standard_error": 0.063, "cells": 128, "mean_from_the_stack_with_no_layer": 0.063}, "r2SCAN": {"vacuum_step_hafnia_less_silica_eV": -0.406, "slab_gap_eV": 4.115, "highest_filled_state_shares": {"O": 0.93, "Si": 0.0, "Hf": 0.06, "Zr": 0.0, "Gd": 0.01}, "lowest_empty_state_shares": {"O": 0.33, "Si": 0.15, "Hf": 0.1, "Zr": 0.36, "Gd": 0.06}, "threshold_shift_V": -1.009, "largest_force_left_eV_per_angstrom": 0.532, "dopants": {"Gd": {"effective_coordination_number": 5.2, "oxygen_bond_angstrom": 2.297, "share_of_its_oxygens_on_Si": 0.24, "share_of_its_oxygens_on_Hf": 0.81}, "Zr": {"effective_coordination_number": 4.72, "oxygen_bond_angstrom": 2.059, "share_of_its_oxygens_on_Si": 0.27, "share_of_its_oxygens_on_Hf": 0.6}}, "Si_O_Si_bridges": 42, "oxygens_on_one_Si": 12, "O_O_bonds": 0}, "structure_from_the_learned_potentials": {"cell_angstrom": [10.5, 10.5, 29.0], "elements": "O O O O O Si Si O Si Si Si O Si Si O O O Si O Si Si O O Si Si Si O O O O O Si O O O O O O O O Si O O O Si O O O O O O O O Si O O O Si Si O Si Si Si O Si O Si O O O O O Hf O O O Hf O Hf O O O O O O O Hf O O O Hf Hf O O O O Hf O O O O O O Hf Hf O Hf O Hf O O Hf O O Hf Hf O O Hf O Hf O Hf O Hf O Hf O O Hf O Hf O O Hf O O O O O O O Hf Hf O Zr O Gd O Gd O Gd O O O O O Zr O O Zr O Zr O O Gd", "tags": "1010110000001111001011010011000100110011101000010101110010110100101101102112222212121122122122212121111111122221112221122112111222121212212112111111111111111111111111", "positions_angstrom": [[8.564, 6.641, 14.834], [6.463, 9.793, 5.216], [1.656, 8.391, 11.246], [7.145, 3.904, 5.597], [5.479, 7.692, 13.791], [9.631, 0.738, 9.042], [5.062, 9.721, 6.054], [4.737, 3.018, 6.14], [2.286, 0.317, 6.134], [1.471, 7.931, 7.403], [6.609, 5.971, 8.49], [3.157, 4.156, 7.87], [2.028, 6.837, 11.66], [7.429, 4.332, 10.724], [1.054, 7.96, 8.936], [4.886, 9.201, 11.696], [5.326, 6.929, 8.115], [5.747, 4.28, 6.332], [3.438, 9.597, 13.824], [3.699, 2.698, 7.33], [0.493, 8.778, 10.183], [3.526, 7.138, 12.356], [3.79, 0.089, 5.498], [4.264, 8.508, 13.019], [8.681, 3.822, 6.165], [6.807, 9.943, 8.484], [0.304, 10.31, 9.688], [5.9, 0.464, 10.103], [4.597, 8.189, 5.945], [6.177, 4.528, 7.883], [0.676, 4.201, 8.509], [5.394, 2.009, 9.932], [8.748, 3.639, 7.785], [8.982, 10.395, 5.277], [0.994, 6.453, 12.838], [6.673, 5.695, 10.106], [1.889, 9.407, 6.846], [8.011, 6.479, 7.769], [9.956, 2.183, 9.755], [8.049, 0.435, 9.126], [2.132, 4.464, 9.253], [4.516, 2.015, 8.549], [6.666, 3.022, 10.088], [9.978, 0.842, 7.494], [9.97, 1.032, 5.878], [5.452, 10.163, 7.594], [8.366, 7.775, 5.454], [2.305, 3.289, 10.39], [2.732, 6.909, 7.151], [4.499, 2.206, 11.24], [0.962, 0.732, 5.27], [10.07, 2.414, 16.382], [2.375, 2.078, 12.75], [3.22, 3.041, 11.752], [9.45, 2.54, 5.518], [2.49, 1.681, 7.008], [4.818, 1.399, 15.18], [7.912, 9.303, 5.795], [6.254, 9.579, 10.979], [6.61, 8.762, 9.631], [9.066, 6.73, 6.509], [2.841, 6.586, 16.647], [4.341, 6.862, 6.806], [4.889, 5.607, 5.9], [9.074, 9.285, 12.181], [9.337, 5.275, 5.827], [9.739, 3.647, 9.051], [9.687, 8.661, 13.517], [0.046, 7.358, 6.839], [2.191, 5.822, 10.281], [8.974, 4.455, 10.23], [7.828, 9.237, 7.429], [9.426, 9.363, 22.244], [1.239, 8.612, 18.601], [4.697, 3.767, 17.992], [0.039, 0.613, 21.964], [6.758, 7.612, 23.334], [5.606, 2.363, 23.774], [4.167, 2.361, 22.254], [2.798, 9.354, 23.716], [7.134, 1.151, 18.021], [0.354, 5.863, 23.78], [9.561, 2.188, 19.907], [5.607, 5.866, 23.774], [7.355, 3.749, 19.0], [9.701, 4.317, 17.958], [6.759, 4.113, 23.34], [2.797, 5.858, 23.728], [2.129, 0.725, 19.045], [0.04, 4.111, 21.967], [9.424, 2.363, 22.246], [2.951, 9.528, 18.158], [2.761, 0.611, 21.769], [5.287, 4.111, 21.958], [2.798, 2.353, 23.733], [8.797, 7.069, 17.879], [9.425, 5.863, 22.242], [4.576, 2.38, 20.115], [0.355, 2.36, 23.784], [0.789, 0.849, 14.29], [2.456, 2.61, 16.372], [1.859, 5.722, 17.651], [6.369, 9.118, 16.055], [3.286, 2.234, 18.207], [6.791, 7.324, 15.396], [3.844, 5.542, 15.916], [8.517, 5.559, 19.048], [5.288, 7.609, 21.948], [4.17, 5.859, 22.253], [2.764, 7.599, 21.768], [8.046, 2.367, 23.712], [5.392, 7.489, 19.133], [6.726, 8.842, 19.027], [1.754, 3.409, 18.818], [1.507, 7.608, 23.353], [1.505, 4.108, 23.36], [8.014, 4.113, 21.755], [4.093, 5.713, 20.053], [5.566, 4.187, 19.795], [8.014, 0.617, 21.754], [6.755, 0.614, 23.337], [9.672, 9.511, 20.106], [0.248, 0.646, 19.75], [8.046, 9.364, 23.704], [5.602, 4.615, 16.394], [9.854, 0.352, 17.89], [9.835, 8.684, 18.174], [2.762, 4.101, 21.776], [0.356, 9.361, 23.781], [4.171, 9.359, 22.246], [0.13, 5.119, 15.314], [1.507, 0.609, 23.355], [6.297, 5.322, 14.633], [0.042, 7.614, 21.959], [8.63, 2.513, 17.909], [5.607, 9.363, 23.767], [8.046, 5.867, 23.706], [10.072, 8.836, 16.151], [8.017, 7.611, 21.752], [4.262, 9.154, 19.907], [6.619, 6.02, 19.824], [5.285, 0.613, 21.952], [0.884, 3.965, 16.793], [0.137, 7.14, 14.606], [9.594, 0.312, 12.042], [0.283, 1.779, 12.542], [7.232, 4.496, 12.302], [8.537, 4.354, 14.557], [2.385, 10.297, 16.385], [5.988, 0.255, 19.662], [6.206, 6.35, 17.136], [5.348, 5.633, 12.706], [3.719, 4.372, 12.454], [8.112, 0.712, 15.346], [9.563, 8.412, 10.865], [10.048, 5.86, 20.191], [7.355, 3.463, 16.303], [6.298, 0.56, 16.234], [3.766, 7.634, 17.622], [9.699, 3.123, 13.204], [2.923, 0.819, 14.815], [1.895, 7.36, 15.594], [9.972, 0.329, 15.734], [4.556, 0.529, 17.896], [7.431, 9.428, 12.076], [1.743, 5.268, 19.86]]}, "structure_after_r2SCAN": {"cell_angstrom": [10.5, 10.5, 29.0], "elements": "O O O O O Si Si O Si Si Si O Si Si O O O Si O Si Si O O Si Si Si O O O O O Si O O O O O O O O Si O O O Si O O O O O O O O Si O O O Si Si O Si Si Si O Si O Si O O O O O Hf O O O Hf O Hf O O O O O O O Hf O O O Hf Hf O O O O Hf O O O O O O Hf Hf O Hf O Hf O O Hf O O Hf Hf O O Hf O Hf O Hf O Hf O Hf O O Hf O Hf O O Hf O O O O O O O Hf Hf O Zr O Gd O Gd O Gd O O O O O Zr O O Zr O Zr O O Gd", "tags": "1010110000001111001011010011000100110011101000010101110010110100101101102112222212121122122122212121111111122221112221122112111222121212212112111111111111111111111111", "positions_angstrom": [[8.141, 6.332, 14.384], [6.463, 9.793, 5.216], [1.504, 8.343, 11.26], [7.145, 3.904, 5.597], [5.31, 7.445, 13.644], [9.588, 0.731, 9.036], [5.062, 9.721, 6.054], [4.737, 3.018, 6.14], [2.286, 0.317, 6.134], [1.471, 7.931, 7.403], [6.609, 5.971, 8.49], [3.157, 4.156, 7.87], [1.828, 6.746, 11.588], [7.398, 4.239, 10.652], [1.039, 7.993, 8.926], [4.68, 8.922, 11.531], [5.326, 6.929, 8.115], [5.747, 4.28, 6.332], [3.488, 9.537, 13.801], [3.699, 2.698, 7.33], [0.401, 8.766, 10.164], [3.237, 7.011, 12.411], [3.79, 0.089, 5.498], [4.12, 8.326, 12.97], [8.681, 3.822, 6.165], [6.807, 9.943, 8.484], [0.272, 10.327, 9.711], [5.824, 0.374, 10.117], [4.597, 8.189, 5.945], [6.177, 4.528, 7.883], [0.676, 4.201, 8.509], [5.37, 1.939, 9.932], [8.748, 3.639, 7.785], [8.982, 10.395, 5.277], [0.601, 6.245, 12.5], [6.635, 5.637, 10.091], [1.889, 9.407, 6.846], [8.011, 6.479, 7.769], [9.943, 2.181, 9.744], [7.996, 0.477, 9.086], [2.135, 4.433, 9.229], [4.516, 2.015, 8.549], [6.662, 2.927, 10.004], [9.978, 0.842, 7.494], [9.97, 1.032, 5.878], [5.452, 10.163, 7.594], [8.366, 7.775, 5.454], [2.279, 3.206, 10.305], [2.732, 6.909, 7.151], [4.477, 2.169, 11.233], [0.962, 0.732, 5.27], [9.517, 1.958, 15.926], [2.211, 1.862, 12.559], [3.118, 2.908, 11.709], [9.45, 2.54, 5.518], [2.49, 1.681, 7.008], [4.376, 1.6, 14.92], [7.912, 9.303, 5.795], [6.06, 9.418, 10.91], [6.579, 8.706, 9.556], [9.066, 6.73, 6.509], [2.338, 6.104, 16.211], [4.341, 6.862, 6.806], [4.889, 5.607, 5.9], [8.836, 9.259, 12.014], [9.337, 5.275, 5.827], [9.745, 3.658, 9.038], [9.527, 8.713, 13.355], [0.046, 7.358, 6.839], [2.181, 5.791, 10.199], [8.935, 4.451, 10.183], [7.828, 9.237, 7.429], [8.438, 8.901, 21.637], [0.537, 8.05, 18.194], [4.01, 3.276, 17.463], [-0.949, 0.151, 21.358], [5.77, 7.151, 22.728], [4.618, 1.901, 23.167], [3.179, 1.899, 21.648], [1.81, 8.893, 23.11], [6.498, 0.623, 17.45], [-0.634, 5.402, 23.173], [8.786, 1.724, 19.328], [4.619, 5.404, 23.167], [6.597, 3.248, 18.436], [8.859, 3.98, 17.225], [5.77, 3.652, 22.733], [1.809, 5.396, 23.121], [1.325, 0.259, 18.476], [-0.948, 3.649, 21.361], [8.436, 1.901, 21.64], [2.138, 9.085, 17.567], [1.773, 0.15, 21.162], [4.299, 3.649, 21.352], [1.81, 1.892, 23.126], [7.849, 6.816, 17.131], [8.437, 5.401, 21.636], [3.695, 1.94, 19.566], [-0.633, 1.898, 23.177], [0.457, 0.652, 13.831], [1.859, 2.253, 15.905], [1.284, 5.264, 17.167], [6.017, 8.761, 15.738], [2.556, 1.798, 17.822], [6.492, 6.838, 15.406], [3.324, 5.069, 15.467], [7.482, 5.162, 18.237], [4.3, 7.147, 21.342], [3.181, 5.397, 21.647], [1.776, 7.137, 21.162], [7.057, 1.905, 23.105], [4.411, 7.066, 18.971], [5.812, 8.303, 18.637], [0.957, 2.984, 18.298], [0.518, 7.146, 22.747], [0.517, 3.646, 22.753], [7.026, 3.651, 21.148], [3.21, 5.244, 19.523], [4.807, 3.748, 19.232], [7.026, 0.155, 21.148], [5.767, 0.152, 22.731], [8.822, 9.07, 19.544], [-0.524, 0.186, 19.238], [7.058, 8.902, 23.098], [4.895, 3.81, 15.692], [9.234, -0.196, 17.357], [9.147, 8.222, 17.695], [1.774, 3.639, 21.169], [-0.632, 8.899, 23.174], [3.183, 8.898, 21.639], [-0.301, 4.813, 14.917], [0.519, 0.147, 22.749], [5.898, 4.948, 14.331], [-0.946, 7.152, 21.353], [7.957, 2.08, 17.347], [4.619, 8.901, 23.161], [7.058, 5.405, 23.1], [9.631, 8.308, 15.75], [7.028, 7.149, 21.146], [3.334, 8.788, 19.447], [5.762, 5.535, 19.364], [4.297, 0.151, 21.346], [0.259, 3.527, 16.331], [-0.306, 6.801, 14.268], [9.192, 0.308, 11.76], [0.063, 1.691, 12.138], [7.119, 4.337, 12.197], [8.105, 3.978, 14.242], [1.481, 9.968, 15.857], [5.218, -0.208, 19.092], [5.787, 5.384, 16.738], [5.176, 5.53, 12.43], [3.496, 4.234, 12.483], [7.746, 0.217, 14.777], [9.415, 8.397, 10.713], [8.956, 5.485, 19.509], [6.737, 2.714, 15.72], [5.926, 0.233, 15.578], [3.177, 7.183, 17.227], [9.495, 3.003, 12.832], [2.466, 0.718, 14.548], [1.467, 7.021, 15.212], [9.654, -0.2, 15.195], [3.682, 0.086, 17.347], [7.2, 9.223, 12.026], [0.754, 4.917, 19.327]]}, "run_times": ["melt and quench of 2 cells with the learned potential PET-MAD, 64 runs (166 atoms): 2,068 to 4,930 s each on 4 vCPUs (AMD EPYC, Intel Xeon).", "r²SCAN relaxation in VASP, 128 runs (166 atoms): 1,004 to 11,550 s each on 16 vCPUs (AMD EPYC, Intel Xeon).", "HSE06 single point in VASP, 4 runs (166 atoms): 1,607 to 2,056 s each on 16 vCPUs (AMD EPYC, Intel Xeon)."]}